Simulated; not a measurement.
{"formula": "Bi6GeTe10", "space_group": "R-3m", "property": "surface energy and band edges", "of": {"face": "(0 0 0 1)", "termination": "Te, with Bi at 1.72 Å, Te at 3.77 Å, Bi at 5.83 Å, Te at 7.55 Å, Te at 10.53 Å, Bi at 12.25 Å, Te at 14.33 Å and Ge at 15.97 Å beneath it as cut"}, "method": {"name": "r²SCAN+rVV10 on a slab, with HSE06 for the band edges that are marked so", "program": "dft", "known_error": "In our tests on ten faces, ionisation energies were on average 0.4 eV off in HSE06 and 0.8 in r²SCAN, and up to 1.1 and 1.7 too low (MgO), and seven faces' affinities 0.3 and 0.4 eV off on average, and up to 0.9 and 1.2; the surface energy is untested."}, "notes": ["Layers, chains or molecules can stay where the learned potential left them, with forces under the limit, so the outer atoms' moves are unsure.", "The cut breaks no bond between nearest neighbours.", "The slab is bare and stoichiometric. A learned potential (PET-OMat) chose its cut and starting positions, from which r²SCAN+rVV10 relaxed it, with its middle held. A reconstruction may have been missed.", "The remaining notes are on the crystal's structure and ground state.", "Without spin–orbit coupling, the gap in r²SCAN+rVV10 of a compound of Pb, Bi or Po can be far wider than the real one, as it is in PbTe and Bi₂Te₃.", "With spin–orbit coupling a gap in r²SCAN+rVV10 is usually too narrow, so it needn't be nearer the real one than the gap without."], "caution": "Some of these results are doubtful; see the notes after them.", "values": {"surface_energy_J_per_m2": 0.16, "cleavage_energy_meV_per_A2": 19.7, "ionisation_energy_eV": 5.13, "electron_affinity_eV": 4.37, "ionisation_energy_hse06_eV": 5.24, "electron_affinity_hse06_eV": 4.32, "gap_at_face_eV": 0.76, "tensile_surface_stress_averaged_over_directions_N_per_m": 0.2, "outer_atoms_move_out_from_slab_middle_A": {"Te": 0.01}}, "structure": {"cell": {"a": 4.37, "c": 104.72}, "sites": [["Bi", "6c", 0, 0, 0.2365], ["Bi", "6c", 0, 0, 0.2979], ["Bi", "6c", 0, 0, 0.4693], ["Ge", "3a", 0, 0, 0], ["Te", "6c", 0, 0, 0.0519], ["Te", "6c", 0, 0, 0.1164], ["Te", "6c", 0, 0, 0.1809], ["Te", "6c", 0, 0, 0.349], ["Te", "6c", 0, 0, 0.4137]], "relaxed_in": "r²SCAN+rVV10", "starting_structure": "a guess, made by putting other elements into another crystal's structure, and relaxing or resizing it with learned potentials", "slab": {"atoms": 34, "thickness_A": 69.8, "surface_cell": {"a": 4.37, "b": 4.37, "gamma": 120.0}}}, "ground_state": {"method": "r²SCAN+rVV10", "program": "dft", "energy_above_hull_meV_per_atom": 7, "magnetic_order": "none"}, "notes_on_the_results": {"notes": ["The values leave out spin–orbit coupling, which takes the crystal's gap from 0.76 to 0.00 eV, and can move both band edges. If it inverts the bands, the real face may have states that cross the gap."]}, "run_times": {"this_property": ["The learned potential PET-OMat, first guess at the structure, which DFT may not use (17 atoms): 9 s on 4 vCPUs (AMD EPYC).", "The learned potential PET-OMat, screening and relaxations of candidate slabs, 2 runs: 3.5 min (at most 173 atoms, 1 face) and 10 min (at most 128 atoms, 16 faces) on 16 vCPUs (AMD EPYC).", "r²SCAN+rVV10 relaxation in a fixed cell, 2 runs (36 k-points, cell with vacuum): 13 s (17 atoms, 4 steps) and 21 s (34 atoms, 2 steps) on 16 vCPUs (AMD EPYC).", "r²SCAN+rVV10 single point, 3 runs (17 atoms): from 13 s (16 k-points, cell with vacuum) to 24 s (49 k-points) on 4 vCPUs (AMD EPYC), summing to 59 s.", "r²SCAN+rVV10 single point (34 atoms, 49 k-points, cell with vacuum): 17 s on 16 vCPUs (AMD EPYC).", "r²SCAN+rVV10 single point with band energies (34 atoms, 49 k-points, bands at 16 k-points, cell with vacuum): 40 s on 16 vCPUs (AMD EPYC).", "r²SCAN+rVV10 single point with band energies (17 atoms, 49 k-points, bands at 1 k-point): 16 s on 4 vCPUs (AMD EPYC).", "HSE06 single point with band energies (17 atoms, 49 k-points, bands at 5 k-points): 50 s on 32 vCPUs (AMD EPYC).", "HSE06 single point (17 atoms, 16 k-points, cell with vacuum): 34 s on 16 vCPUs (AMD EPYC).", "Together these used 4.8 vCPU-hours."]}}